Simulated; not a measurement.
{"title": "HF breaking the Ge–Ge back bond of (*Ge)(*Si)(*SiF)GeF, on Si₀.₅Ge₀.₅(100)-(2×1), with one F on each dimer atom, at site 5", "sort": "cleavage of a back bond", "process": "chemical etching, by neutral molecules or atoms in a vacuum, with no ions, light or solvent", "equation": "(*Ge)(*Si)(*SiF)GeF + HF(g) → (*Si)(*SiF)GeF₂ + *GeH", "notation": "A star marks an atom that is bound to the rest of the solid, a dot a dangling bond, and (g) one molecule or atom in the gas.", "surface": "Si₀.₅Ge₀.₅(100)-(2×1), with one F on each dimer atom. It was made from the H-ended face, with F in place of each H.", "molecules": ["HF, hydrogen fluoride"], "series": [{"series": "A molecule breaks one of a surface atom's bonds (the proton's relay: none; the surface: Si₀.₅Ge₀.₅(100)-(2×1), with one F on each dimer atom; the site: 5; the bond: to *Ge (a back bond); the atom's end groups: F; the atom's bonds to the solid: 3)", "what_changes": "the etchant", "here": "HF"}, {"series": "A molecule breaks one of a surface atom's bonds (the etchant: HF; the proton's relay: none; the surface: Si₀.₅Ge₀.₅(100)-(2×1), with one F on each dimer atom; the site: 5; the atom's end groups: F; the atom's bonds to the solid: 3; the kind of bond: one to the solid)", "what_changes": "the bond", "here": "to *Ge (a back bond)"}, {"series": "A molecule breaks one of a surface atom's bonds (the etchant: HF; the proton's relay: none; the atom's end groups: F; the atom's bonds to the solid: 3; the kind of bond: one to the solid)", "what_changes": "the surface and its site, and where an atom has unlike bonds the one that breaks", "here": "Si₀.₅Ge₀.₅(100)-(2×1), with one F on each dimer atom; site 5; (*Ge)(*Si)(*SiF)GeF; bond to *Ge (a back bond)"}, {"series": "A molecule breaks one of a surface atom's bonds (the etchant: HF; the proton's relay: none; the surface: Si₀.₅Ge₀.₅(100)-(2×1), with one F on each dimer atom; the site: 5; the atom's end groups at first: F; the kind of bond: one to the solid; the earlier steps' gas: F₂)", "what_changes": "the number of earlier steps on that atom, and where an atom has unlike bonds the one that breaks", "here": "0, (*Ge)(*Si)(*SiF)GeF, bond to *Ge (a back bond)"}, {"series": "A molecule breaks one of a surface atom's bonds (the etchant: HX; the proton's relay: none; the surface: Si₀.₅Ge₀.₅(100)-(2×1), with one X on each dimer atom; the site: atom 54, (*Ge)(*Si)(*SiX)GeX; the bond: to *Ge (a back bond); the atom's end groups: X; the atom's bonds to the solid: 3)", "what_changes": "the halogen X", "here": "F"}], "method": {"slab": "The slab was cut from the bulk crystal, with 7 atomic layers and an H-capped back. The lowest 2 layers and their H are held. For this record DFT relaxed all but the 32 held atoms of the slab's 80 (Ge₂₈Si₂₈H₁₆F₈), in a periodic cell of 11.07 by 11.07 Å at 90° (1.22 nm²) that is 25 Å high. The cell's sides and the held atoms' places were set beforehand, with our DFT code, another plane-wave PAW code.", "dft": "Plane-wave PAW DFT in VASP 6.6.1, with a cutoff of 500 eV, a 2×2 mesh of k-points shifted from Γ by 0.5 and 0.5 of a step, Gaussian smearing of 0.01 eV and a dipole correction. Each gas is one molecule in a box, at the same cutoff. The PAW datasets are VASP's F_GW_new, Ge_GW, Ge_d, H_GW and Si, whose projectors are applied in real space on slabs. Of an element's two, the one with the d shell as valence is for its atoms in the bonds that the search named, those that leave, those bound to N, O or F before the step, and a gas's. Structures were converged on r²SCAN+rVV10's own forces, to 0.03 eV/Å unless a doubt says otherwise, by our optimiser, in which a learned potential only chooses the next point. Each energy is then a single point from a fresh start, with its total moment held at a whole number. Where a closed shell on a slab had orbitals that polarise easily, or a narrow gap, a start with opposed moments was tried too, and a triplet if that won, if the gap was narrow or, in r²SCAN+rVV10, if one atom had filled and empty levels close together. A molecule with a small gap was tried at other total moments. Other methods began from r²SCAN+rVV10's moments, and on a slab kept an open shell's total. The lowest state is given, and that search can miss a lower one. The values in HSE06-D3(BJ), rev-vdW-DF2 and RPBE are such single points on r²SCAN+rVV10's structures, and not those methods' own minima or saddles. RPBE has no dispersion term, so can put a state that dispersion binds, as it does a large adsorbed molecule, far too high. Short launches in RPBE start each run, seed its spins, and print the charges of r²SCAN+rVV10's orbitals, which they then hold still. Their energies and forces, of which VASP can warn, aren't used. HSE06's exact exchange is on VASP's coarser grid (PRECFOCK = Fast), which by an estimate puts about 1% of such cases off by 0.02 to 0.05 eV, or over 10% of a small value.", "search": "Paths were searched with the potential PET-MAD (PET-MAD-S 1.6, learned from r²SCAN without spin), with D3(BJ) added. From 1 choice of reacting atoms it relaxed 95 poses with the bonds half made, tried to climb from 1 of them to saddles, and drove the bonds from 10 other starts, and found 8 paths, repeats included. 2 of the lowest paths were then tried in DFT. The record gives one that runs downhill from the gas if there is one, and otherwise the lowest, preferring those without side reactions. Each saddle has a negative curvature in DFT, and was followed down on both sides. A lower path, or another reaction altogether, may exist. Any barrier between the gas and the path's start wasn't searched for in DFT. Beside those counts, a second search from 21 new starts, with another learned potential, offered DFT one further path. The path that is given came from it. The lowest product was also sought by a second search, from new starts.", "clusters": "A value “on a cluster” is the slab's in HSE06-D3(BJ), plus the named method's less HSE06-D3(BJ)'s on H16F2Ge5Si4, which is cut from each structure around the reacting atoms, with H on its 15 cut bonds. A gas is its own cluster. Those runs are PySCF's, all-electron and scalar-relativistic (X2C), with density fitting and no counterpoise correction. The functionals are in x2c-TZVPPall with added diffuse functions, and the VV10 and rVV10 terms are evaluated on densities that were converged without them. Whatever the cluster leaves out, such as most of a molecule's binding by dispersion, stays the hybrid's. As a test of the cut, the change from r²SCAN+rVV10 to HSE06-D3(BJ) in the barrier differs by 0.01 eV between cluster and slab, or 1% of that value. In six steps of deposition, ωB97M-V's values on a cluster lay a mean 0.07 eV (6%) from its values on the whole slab in our DFT code, mostly binding more, and 0.19 eV (25%) for one adsorption.", "zero_point_terms": "They are harmonic, from the vibrations of 10 atoms at and around the reacting bonds, with all the others held. DFT's are from central differences of 0.03 Å, which soften the turning of an X–H, so that a free H₂'s or HF's reads up to about 200i cm⁻¹. "}, "known_errors": ["Where 17 saddles from the same search were set against experiments, mostly for small molecules on silicon and metals, r²SCAN+rVV10's energy from the gas was off by 0.38 eV on average (70% of their mean size), and too low in 16. Against seven measured activation energies of eliminations from silanes, halodisilanes and germanes in the gas, r²SCAN+rVV10 with zero-point terms was off by 0.18 eV on average (8%), and missed our mark on the changes between like reactions (0.28 eV off, or about 100% of their mean size). On those molecules ωB97M-V (7%) and CCSD(T) (5%) met our marks. The highest step of one atom's removal didn't predict the measured activation energies of eight whole etches of Si and SiO₂, and missed our mark. Three of those, all by halogens or their atoms, had a stage for which no path to a stable product was found, and the other five were off by 0.8 eV on average (about 80%). These checks, and any counts of repeated searches, are from calculations in our DFT code, another code. The quickest 26 of 28 steps that were searched afresh in both codes had the same sort of outcome, though in one a search found only a part of the path. Their r²SCAN+rVV10 barriers and other energies differed by a mean 0.018 eV (under 2%), and by at most 0.05 eV but for two reaction energies (0.13 and 0.28 eV), whose searches probably found different products. The other 2 weren't compared.", "In a random 44 steps with a whole barrier, a harder search from another seed moved that by a mean 0.04 eV (3%), and lowered no highest saddle by over 0.05 eV, but in two it found only a barrier 0.3 or 0.5 eV (5 or 48%) higher. Of eight with a partial or stray path, it lowered one by 1.05 eV (75% of those barriers' mean). Of 11 with no barrier, it gave a saddle in one. ", "Energies are electronic ones, extrapolated to no smearing, with no zero-point, thermal or entropy terms and no spin–orbit coupling. They hold for this slab and coverage, and the slab's size wasn't varied for this case."], "doubts": ["The alloy is one random arrangement, with each layer half Ge and every dimer Si–Ge, whereas Ge gathers at a real face."], "reacting_bonds": {"mechanism_searched": "The reacting Ge atom gains F, and the Ge atom from which it parts gains H.", "site_and_mechanism": "directly", "bonds_to_form": ["Ge54–F81", "Ge46–H82"], "bonds_to_break": ["F81–H82", "Ge54–Ge46"]}, "outcome": "One saddle was found on the path.", "values": [{"quantity": "barrier", "definition": "The energy of the saddle less that of the path's start.", "eV": {"r²SCAN+rVV10": 1.73, "HSE06-D3(BJ)": 1.91, "rev-vdW-DF2": 1.67, "RPBE": 1.76, "ωB97M-V on a cluster": 1.96}, "agreement": "The slab's 3 methods with dispersion span 0.24 eV, or 14% of r²SCAN+rVV10's value.", "zero_point_term_to_add_eV": {"r²SCAN+rVV10": -0.14}}, {"quantity": "saddle's energy from the gas", "definition": "The energy of the saddle less that of the reactants apart. It's negative where the saddle lies below the gas's level.", "eV": {"r²SCAN+rVV10": 1.17, "HSE06-D3(BJ)": 1.45, "rev-vdW-DF2": 1.19, "RPBE": 1.63, "ωB97M-V on a cluster": 1.47}, "agreement": "The slab's 3 methods with dispersion agree on the sign, and span 0.28 eV, or 24% of r²SCAN+rVV10's value. RPBE, without dispersion, has the same sign as r²SCAN+rVV10.", "zero_point_term_to_add_eV": {"r²SCAN+rVV10": -0.07}}, {"quantity": "reverse barrier", "definition": "The energy of the saddle less that of the path's end.", "eV": {"r²SCAN+rVV10": 0.99, "HSE06-D3(BJ)": 1.02, "rev-vdW-DF2": 0.88, "RPBE": 0.92, "ωB97M-V on a cluster": 1.17}, "agreement": "The slab's 3 methods with dispersion span 0.14 eV, or 14% of r²SCAN+rVV10's value.", "zero_point_term_to_add_eV": {"r²SCAN+rVV10": -0.07}}, {"quantity": "adsorption energy", "definition": "The energy of the path's start less that of the reactants apart. It's negative where the gas binds, before it reacts. Only places near the reacting sites were searched.", "eV": {"r²SCAN+rVV10": -0.56, "HSE06-D3(BJ)": -0.46, "rev-vdW-DF2": -0.48, "RPBE": -0.13, "ωB97M-V on a cluster": -0.49}, "agreement": "The slab's 3 methods with dispersion agree on the sign, and span 0.10 eV, or 18% of r²SCAN+rVV10's value. RPBE, without dispersion, has the same sign as r²SCAN+rVV10.", "zero_point_term_to_add_eV": {"r²SCAN+rVV10": 0.07}}, {"quantity": "reaction energy", "definition": "The energy of the path's end less that of the reactants apart. It's negative where the step releases energy. The product is the minimum in which this path ends, and may not be the lowest.", "eV": {"r²SCAN+rVV10": 0.19, "HSE06-D3(BJ)": 0.44, "rev-vdW-DF2": 0.31, "RPBE": 0.7, "ωB97M-V on a cluster": 0.31}, "agreement": "The slab's 3 methods with dispersion agree on the sign, and span 0.25 eV, or 132% of r²SCAN+rVV10's value. RPBE, without dispersion, has the same sign as r²SCAN+rVV10.", "zero_point_term_to_add_eV": {"r²SCAN+rVV10": 0.01}}], "rate_constants": {"about": "log₁₀ of rates in s⁻¹ over one saddle at one site, by harmonic transition-state theory. Each takes its method's energies, and r²SCAN+rVV10's quantum vibrations of the atoms that the zero-point terms cover, with those under 50 cm⁻¹ raised to that. The spread is that of the methods with dispersion. It isn't the whole error, since tunnelling, other paths, anharmonic motion and the other atoms' entropy are left out. None is given where a barrier is too low for the theory, or from a molecule that the method binds by under 3kT. They haven't been checked against measurements, and aren't rates of growth or etching.", "tables": [{"of": "From the gas over the saddle. It's for a free site and an ideal gas at 1 Torr, and holds while adsorbed molecules mostly desorb again. None is given where they would mostly fill the site.", "rates": [{"celsius": 25, "log10_per_second": {"r²SCAN+rVV10": -15.5, "HSE06-D3(BJ)": -20.3, "rev-vdW-DF2": -15.8, "RPBE": -23.2, "ωB97M-V on a cluster": -20.6}, "spread_in_decades": 5.1}, {"celsius": 250, "log10_per_second": {"r²SCAN+rVV10": -7.6, "HSE06-D3(BJ)": -10.3, "rev-vdW-DF2": -7.8, "RPBE": -12.0, "ωB97M-V on a cluster": -10.5}, "spread_in_decades": 2.9}, {"celsius": 600, "log10_per_second": {"r²SCAN+rVV10": -3.3, "HSE06-D3(BJ)": -4.9, "rev-vdW-DF2": -3.4, "RPBE": -5.9, "ωB97M-V on a cluster": -5.0}, "spread_in_decades": 1.7}]}, {"of": "From the path's start over the saddle. The molecule can desorb instead, so this doesn't rank gases by how readily they react.", "rates": [{"celsius": 25, "log10_per_second": {"r²SCAN+rVV10": -14.6, "HSE06-D3(BJ)": -17.6, "rev-vdW-DF2": -13.5, "RPBE": null, "ωB97M-V on a cluster": -18.4}, "spread_in_decades": 4.9}, {"celsius": 250, "log10_per_second": {"r²SCAN+rVV10": -3.0, "HSE06-D3(BJ)": -4.7, "rev-vdW-DF2": -2.4, "RPBE": null, "ωB97M-V on a cluster": -5.1}, "spread_in_decades": 2.7}, {"celsius": 600, "log10_per_second": {"r²SCAN+rVV10": 3.2, "HSE06-D3(BJ)": 2.2, "rev-vdW-DF2": 3.6, "RPBE": null, "ωB97M-V on a cluster": 1.9}, "spread_in_decades": 1.7}]}, {"of": "Backwards from the path's end over the saddle.", "rates": [{"celsius": 25, "log10_per_second": {"r²SCAN+rVV10": -2.5, "HSE06-D3(BJ)": -3.0, "rev-vdW-DF2": -0.8, "RPBE": -1.5, "ωB97M-V on a cluster": -5.6}, "spread_in_decades": 4.8}, {"celsius": 250, "log10_per_second": {"r²SCAN+rVV10": 4.2, "HSE06-D3(BJ)": 4.0, "rev-vdW-DF2": 5.2, "RPBE": 4.8, "ωB97M-V on a cluster": 2.5}, "spread_in_decades": 2.7}, {"celsius": 600, "log10_per_second": {"r²SCAN+rVV10": 7.9, "HSE06-D3(BJ)": 7.7, "rev-vdW-DF2": 8.5, "RPBE": 8.2, "ωB97M-V on a cluster": 6.8}, "spread_in_decades": 1.7}]}]}, "notes": ["A separate search over sites and conformers found no product of this equation alone that lies more than 0.05 eV below this path's."], "states": {"about": "All of these are r²SCAN+rVV10's, unless a key names another method. An atom's number is its place in the cell, and a bonded neighbour is any atom within about 1.3 times the sum of the covalent radii, which at a saddle can be a mere contact. Energies count from the surface before the step, with any arriving gas far away. An imaginary wavenumber is from DFT's curvature along a direction that the optimiser's model gave, so its size is roughly a lower limit. Stiff vibrations are the harmonic ones above 1300 cm⁻¹, of the atoms around the reacting bonds alone. A slab's gap and edges are those of the whole thin slab at its k-points, surface states and underside included, so they aren't the material's own. Those points omit Γ, so they can overstate even the slab's gap, and serve only to compare states. Where a molecule has no bound empty level, its LUMO is a state of its box. The dipole is the whole cell's, and is positive where its positive end is on top. Bader's charges are left out where their basins were doubtful, and on a slab with covalent bonds between like atoms, where their signs can mislead. Hirshfeld's are on another scale, and are usually several times smaller. ", "in_order": [{"state": "the surface before the step", "is": "a minimum", "lengths_Å": {"Ge54–Ge46": 2.43}, "bonded_neighbours_Å": {"Ge46": "Si53 2.37, Ge54 2.43, Ge33 2.45, Ge38 2.45", "Ge54": "F78 1.75, Si43 2.40, Si55 2.47, Ge46 2.43"}, "hirshfeld_charges_e": {"Ge46": -0.01, "Ge54": 0.2}, "gap_eV": {"r²SCAN+rVV10": 1.41, "HSE06-D3(BJ)": 1.83}, "band_edges_from_the_vacuum_eV": {"r²SCAN+rVV10": {"highest_filled": -7.05, "lowest_empty": -5.64}, "HSE06-D3(BJ)": {"highest_filled": -7.37, "lowest_empty": -5.54}}, "dipole_e_Å": -1.4}, {"state": "the arriving gas", "is": "a molecule of HF", "lengths_Å": {"F81–H82": 0.92}, "stiff_vibrations_per_cm": [4055], "bonded_neighbours_Å": {"F81": "H82 0.92", "H82": "F81 0.92"}, "hirshfeld_charges_e": {"F81": -0.22, "H82": 0.22}, "homo_lumo_gap_eV": {"r²SCAN+rVV10": 9.72, "HSE06-D3(BJ)": 10.73}}, {"state": "the path's start", "is": "a minimum", "energy_eV": -0.56, "lengths_Å": {"Ge54–F81": 3.89, "Ge46–H82": 3.92, "F81–H82": 0.95, "Ge54–Ge46": 2.43}, "stiff_vibrations_per_cm": [3550], "bonded_neighbours_Å": {"Ge46": "Si53 2.38, Ge54 2.43, Ge33 2.45, Ge38 2.46", "Ge54": "F78 1.75, Si43 2.40, Si55 2.47, Ge46 2.43", "F81": "H82 0.95", "H82": "F81 0.95"}, "hirshfeld_charges_e": {"Ge46": 0.0, "Ge54": 0.2, "F81": -0.18, "H82": 0.15}, "gap_eV": {"r²SCAN+rVV10": 1.41, "HSE06-D3(BJ)": 1.83}, "dipole_e_Å": -1.3}, {"state": "the saddle", "is": "a saddle", "energy_eV": 1.17, "lengths_Å": {"Ge54–F81": 1.95, "Ge46–H82": 1.86, "F81–H82": 1.14, "Ge54–Ge46": 3.0}, "angles_deg": {"H82–F81–Ge54": 83, "Ge46–Ge54–F81": 70, "F81–H82–Ge46": 161, "Ge54–Ge46–H82": 45}, "imaginary_wavenumber_per_cm": 666, "bonded_neighbours_Å": {"Ge46": "H82 1.86, Si53 2.37, Ge33 2.44, Ge38 2.46, Ge54 3.00", "Ge54": "F78 1.78, F81 1.95, Si43 2.40, Si55 2.45, Ge46 3.00", "F81": "H82 1.14, Ge54 1.95", "H82": "F81 1.14, Ge46 1.86"}, "hirshfeld_charges_e": {"Ge46": -0.06, "Ge54": 0.29, "F81": -0.11, "H82": 0.06}, "gap_eV": {"r²SCAN+rVV10": 1.33, "HSE06-D3(BJ)": 1.74}, "dipole_e_Å": -1.37}, {"state": "the path's end", "is": "a minimum", "energy_eV": 0.19, "lengths_Å": {"Ge54–F81": 1.74, "Ge46–H82": 1.53, "F81–H82": 2.32, "Ge54–Ge46": 3.51}, "stiff_vibrations_per_cm": [2081], "bonded_neighbours_Å": {"Ge46": "H82 1.53, Si53 2.37, Ge33 2.41, Ge38 2.43", "Ge54": "F81 1.74, F78 1.77, Si55 2.44, Si43 2.46", "F81": "Ge54 1.74", "H82": "Ge46 1.53"}, "hirshfeld_charges_e": {"Ge46": 0.04, "Ge54": 0.35, "F81": -0.21, "H82": -0.07}, "gap_eV": {"r²SCAN+rVV10": 1.53, "HSE06-D3(BJ)": 1.95}, "dipole_e_Å": -1.47}]}, "structures": {"about": "Positions in Å of the reacting groups and the atoms that hold them, with the vacuum along +z. The minima and saddles are r²SCAN+rVV10's. The slab is periodic in its plane, so two bonded atoms may be printed a cell apart.", "the path's start": "Ge33 2.72 5.50 12.61; Ge38 0.00 8.32 12.42; Si43 4.11 9.76 13.85; Ge46 1.30 6.94 13.99; Si53 -0.54 6.03 15.18; Ge54 2.25 8.89 15.10; Si55 0.49 10.61 15.09; F78 2.72 8.58 16.76; F81 2.53 5.17 16.21; H82 2.54 4.33 16.64", "the saddle": "Ge33 2.69 5.48 12.59; Ge38 0.06 8.33 12.47; Si43 4.15 9.81 13.84; Ge46 1.36 6.94 14.02; Si53 -0.52 6.00 15.11; Ge54 2.36 9.43 15.38; Si55 0.31 10.75 15.10; F78 2.91 10.46 16.72; F81 2.58 7.89 16.55; H82 2.19 7.32 15.65", "the path's end": "Ge33 2.73 5.41 12.51; Ge38 0.02 8.34 12.40; Si43 4.11 9.81 13.97; Ge46 1.29 6.83 13.82; Si53 -0.48 6.01 15.16; Ge54 2.37 9.59 15.70; Si55 0.32 10.79 15.14; F78 2.95 10.84 16.81; F81 2.29 8.25 16.80; H82 2.34 7.66 14.56"}, "run_times": ["search for the step's paths with the learned potential PET-MAD and D3(BJ) (82 atoms): 1,491 s on 16 vCPUs (AMD EPYC).", "starts for a second search with the learned potential PET-MAD and D3(BJ) (82 atoms): 312 s on 8 vCPUs (AMD EPYC).", "searches for saddles and their ends with a learned potential, and not DFT (82 atoms): 125 s on one shared H100.", "single points on a second search's paths with the learned potential PET-MAD and D3(BJ) (82 atoms): 35 s on 4 vCPUs (AMD EPYC).", "search for the lowest product with the learned potential PET-MAD and D3(BJ) (82 atoms): 234 s on 16 vCPUs (AMD EPYC).", "first guesses at the step's saddles with the learned potential PET-MAD and D3(BJ) (82 atoms): 339 s on 16 vCPUs (AMD EPYC).", "relaxations with a learned potential, and not DFT (82 atoms): 29 s on one shared H100.", "checks of the proposed structures with the learned potential PET-MAD and D3(BJ) (82 atoms): 15 s on 8 vCPUs (AMD EPYC).", "single points of a molecule or a capped cluster in HSE06-D3(BJ), ωB97M-V, r²SCAN+rVV10, in a triple-zeta basis, in PySCF, 4 runs (25 to 27 atoms): 274 to 348 s each on 16 vCPUs (AMD EPYC, Intel Xeon).", "single points of a molecule or a capped cluster in HSE06-D3(BJ), ωB97M-V, r²SCAN+rVV10, in a triple-zeta basis, in PySCF (2 atoms): 10 s on 8 vCPUs (AMD EPYC)."]}